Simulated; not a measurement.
{"formula": "AgAs2Se2Br2", "space_group": "C2/m", "property": "relaxed structure and formation energy", "method": {"name": "r²SCAN+rVV10", "program": "dft", "known_error": "On layered crystals in our tests, it missed measured formation enthalpies by 0.08 eV per atom and volumes by 1.9% on average. Its competing phases and elements may have used any of our builds. Put on one zero, their energies agreed within 0.13 meV per atom in nine of ten, but about one magnetic run in fifty ended in another state."}, "notes": ["A learned potential took the relaxation's first steps, and DFT finished it. No distortion of lower symmetry was looked for, except any that an order of spins or orbitals brings, so the crystal may be unstable against one.", "The hull is built from a list of measured and predicted phases of these elements, in the same method. Most of those were relaxed by a learned potential and then loosely by DFT, which in a few left the potential's cell as it was.", "In our tests the cohesive energies of 22 transition metals missed by 0.4 eV per atom on average, and a compound carries its elements' errors in proportion.", "The states at the Fermi level are averaged over about 0.1 eV.", "Our list of phases has no other structure of this formula, so none was compared."], "structure": {"cell": {"a": 11.779, "b": 3.709, "c": 9.866, "beta": 127.21}, "sites": [["Ag", "2a", 0, 0, 0], ["As", "4i", 0.0871, 0, 0.4443], ["Se", "4i", 0.2697, 0, 0.3506], ["Br", "4i", 0.4272, 0, 0.1403]], "relaxed_in": "r²SCAN+rVV10", "before_relaxation": {"source": "a calculated one from the Alexandria database", "space_group": "C2/m", "cell": {"a": 11.91, "b": 3.763, "c": 10.155, "beta": 125.25}, "sites": [["Ag", "2a", 0, 0, 0], ["As", "4i", 0.0886, 0, 0.442], ["Se", "4i", 0.2769, 0, 0.3609], ["Br", "4i", 0.442, 0, 0.1527]]}}, "values": {"formation_energy_eV_per_atom": -0.216, "energy_above_hull_meV_per_atom": 70, "cohesive_energy_eV_per_atom": 2.74, "band_gap_eV": 0.0, "states_at_fermi_level_per_eV_per_atom": 0.13, "unenhanced_sommerfeld_coefficient_mJ_per_K2_per_mol_of_atoms": 0.32, "density_g_per_cm3": 5.57, "volume_Å3_per_atom": 24.52, "magnetic_order": "none", "dimensions_of_bonding": 2, "is_polar": false, "nearest_neighbours_Å": {"As–Se": 2.5, "Ag–Br": 2.74}, "neighbours": {"Ag": "4 Br at 2.74 Å and 2 Se at 2.96 Å [AgBr₄Se₂ octahedron, angles 82 to 98°]", "As": "3 Se (2 at 2.50 and 1 at 2.81 Å, the nearest two 96° apart), 1 As at 2.85 Å and 2 Br at 3.03 Å", "Se": "3 As (2 at 2.50 and 1 at 2.81 Å, the nearest two 96° apart) and 1 Ag at 2.96 Å", "Br": "2 Ag at 2.74 Å (85° apart) and 2 As at 3.03 Å"}, "shortest_distances_of_other_pairs_Å": {"Ag–Ag": 3.71}, "lowest_mixture_of_other_formulas": [{"formula": "AsSeBr", "space_group": "P2_1/c", "share_of_atoms": 0.429, "formation_energy_eV_per_atom": -0.302, "structure_is_by_analogy": true}, {"formula": "AgBr", "space_group": "Fm-3m", "share_of_atoms": 0.286, "formation_energy_eV_per_atom": -0.436, "structure_is_from": "the Materials Project"}, {"formula": "As2Se3", "space_group": "P2_1/c", "share_of_atoms": 0.238, "formation_energy_eV_per_atom": -0.137, "structure_is_from": "the Materials Project"}, {"formula": "As", "share_of_atoms": 0.048}], "energy_above_that_mixture_meV_per_atom": 70}, "notes_on_the_results": {"notes": ["Through its 2 Se and 4 Br, Ag shares faces with 2 As, edges with 2 Ag, and corners with 8 As. Through its 3 Se and 2 Br, As shares a face with 1 Ag, edges with 4 As, and corners with 4 Ag.", "The strongest bonds, judged by their lengths, form layers, and the shortest contact between those is As–As at 2.85 Å.", "The formation energy is relative to fcc Ag, grey As, trigonal Se and solid Br₂.", "No lower state came from starting with parallel spins."]}, "run_times": {"relaxation_and_ground_state": ["The learned potential PET-MAD, first guess at the structure, which DFT may not use (7 atoms): 17 s on 4 vCPUs (AMD EPYC).", "r²SCAN+rVV10 single point, 2 runs (7 atoms): 9 s (180 k-points, light settings) and 15 s (48 k-points, spin-polarised) on 4 vCPUs (Intel Xeon).", "r²SCAN+rVV10 single point, 3 runs (7 atoms): from 6 s to 6 s (both of those: 180 k-points, spin-polarised, light settings) on 16 vCPUs, summing to 18 s.", "r²SCAN+rVV10 relaxation, 3 runs (7 atoms): from 18 s (200 k-points, 11 steps) to 25 s (540 k-points, 6 steps) on 16 vCPUs, summing to 62 s.", "r²SCAN+rVV10 single point with band energies (7 atoms, 288 k-points, bands at 386 k-points): 10 s on 16 vCPUs (AMD EPYC).", "Together these used 27 vCPU-minutes."]}}